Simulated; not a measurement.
{"formula": "GdVO2(SeO3)2", "space_group": "P2_1/m", "property": "relaxed structure and formation energy", "method": {"name": "r²SCAN", "program": "dft", "known_error": "On oxides and halides in our tests, it missed measured formation enthalpies by 0.07 eV per atom and volumes by 1% on average. Its competing phases and elements may have used any of our builds. Put on one zero, their energies agreed within 0.13 meV per atom in nine of ten, but about one magnetic run in fifty ended in another state."}, "notes": ["The hull is built from a list of measured and predicted phases of these elements, in the same method. Most of those were relaxed by a learned potential and then loosely by DFT, which in a few left the potential's cell as it was.", "In our tests the cohesive energies of 22 transition metals missed by 0.4 eV per atom on average, and a compound carries its elements' errors in proportion.", "A label such as Gd1 counts that element's sites, in the structure's order.", "Our list of phases has no other structure of this formula, so none was compared.", "The gap in r²SCAN is typically 20 to 30% too narrow, by our tests.", "r²SCAN can choose the wrong magnetic order, or give one to a crystal that really has none."], "caution": "Some of these results are doubtful; see the notes after them.", "structure": {"cell": {"a": 6.742, "b": 6.965, "c": 13.589, "beta": 90.87}, "sites": [["Gd", "2e", 0.0782, 0.25, 0.0671], ["Gd", "2e", 0.6291, 0.25, 0.8624], ["V", "4f", 0.3785, 0.0089, 0.6182], ["Se", "2e", 0.0347, 0.25, 0.3485], ["Se", "2e", 0.1108, 0.25, 0.8393], ["Se", "2e", 0.55, 0.25, 0.1338], ["Se", "2e", 0.795, 0.25, 0.5929], ["O", "2e", 0.3087, 0.25, 0.5776], ["O", "2e", 0.3078, 0.25, 0.9178], ["O", "2e", 0.5761, 0.25, 0.3853], ["O", "2e", 0.7118, 0.25, 0.0384], ["O", "2e", 0.7955, 0.25, 0.7159], ["O", "2e", 0.9835, 0.25, 0.2281], ["O", "4f", 0.0245, 0.577, 0.1003], ["O", "4f", 0.0988, 0.5543, 0.6106], ["O", "4f", 0.3587, 0.5552, 0.4338], ["O", "4f", 0.3825, 0.0743, 0.1029], ["O", "4f", 0.4202, 0.0576, 0.733]], "relaxed_in": "r²SCAN", "before_relaxation": {"source": "a measured one from the Crystallography Open Database", "space_group": "P2_1/m", "cell": {"a": 6.704, "b": 7.118, "c": 13.36, "beta": 91.09}, "sites": [["Gd", "2e", 0.0763, 0.25, 0.0692], ["Gd", "2e", 0.6254, 0.25, 0.8646], ["V", "4f", 0.3718, 0.0087, 0.6117], ["Se", "2e", 0.0384, 0.25, 0.3517], ["Se", "2e", 0.1063, 0.25, 0.8386], ["Se", "2e", 0.5476, 0.25, 0.1393], ["Se", "2e", 0.7942, 0.25, 0.5909], ["O", "2e", 0.2919, 0.25, 0.5672], ["O", "2e", 0.3051, 0.25, 0.9195], ["O", "2e", 0.5629, 0.25, 0.3785], ["O", "2e", 0.7091, 0.25, 0.042], ["O", "2e", 0.7879, 0.25, 0.7151], ["O", "2e", 0.9812, 0.25, 0.2301], ["O", "4f", 0.0281, 0.5804, 0.1011], ["O", "4f", 0.0946, 0.5621, 0.6058], ["O", "4f", 0.3606, 0.5618, 0.4406], ["O", "4f", 0.3816, 0.0766, 0.1077], ["O", "4f", 0.4109, 0.0635, 0.7287]]}}, "values": {"formation_energy_eV_per_atom": -1.987, "energy_above_hull_meV_per_atom": 0, "cohesive_energy_eV_per_atom": 5.03, "band_gap_eV": 1.87, "gap_is_direct": true, "least_direct_gap_eV": 1.87, "density_g_per_cm3": 5.14, "volume_Å3_per_atom": 13.29, "magnetic_order": "ferromagnetic", "kind_of_order_is_decided_in_this_method": false, "net_moment_μB_per_formula_unit": 7.0, "dimensions_of_bonding": 3, "is_polar": false, "nearest_neighbours_Å": {"V–O": 1.62, "Se–O": 1.67, "Gd–O": 2.29}, "neighbours": {"Gd1 and Gd2": "9 O at 2.29 to 2.67 Å", "V": "5 O (1 at 1.62, 2 at 1.83 and 2 at 1.94 Å) [VO₅ square pyramid; 1 more O at 2.55 Å]", "Se1, Se2, Se3 and Se4": "3 O at 1.67 to 1.74 Å [SeO₃ trigonal pyramid]", "O1": "2 V at 1.83 Å (134° apart)", "O2, O4 and O10": "1 Se at 1.69 to 1.71 Å and 2 Gd at 2.30 to 2.57 Å", "O3": "2 V at 1.83 Å (160° apart)", "O5 and O6": "1 Se at 1.67 Å and 1 Gd at 2.29 to 2.30 Å", "O7": "1 Se at 1.73 Å and 3 Gd (1 at 2.35, 1 at 2.66 and 1 at 2.67 Å)", "O8 and O9": "1 Se at 1.73 to 1.74 Å and 1 V at 1.94 Å (Se–O–V 127 to 132°)", "O11": "1 V at 1.62 Å and 1 Gd at 2.61 Å"}, "shortest_distances_of_other_pairs_Å": {"V–V": 3.36}, "lowest_mixture_of_other_formulas": [{"formula": "Gd2(SeO3)3", "space_group": "P-1", "share_of_atoms": 0.467, "formation_energy_eV_per_atom": -1.996, "structure_is_by_analogy": true}, {"formula": "V2O3(SeO3)2", "space_group": "P2_1/c", "share_of_atoms": 0.433, "formation_energy_eV_per_atom": -1.676, "structure_is_from": "the Materials Project"}, {"formula": "GdVO4", "space_group": "I4_1/amd", "share_of_atoms": 0.1, "formation_energy_eV_per_atom": -3.251, "structure_is_from": "the Materials Project"}], "energy_above_that_mixture_meV_per_atom": -4}, "measured": ["Measured at an unlisted temperature: a = 6.704 Å, b = 7.118 Å, c = 13.360 Å and β = 91.09° (Li et al., Dalton Transactions, 2010; COD 7026892). The relaxed volume is 0.1% larger. In the measured cell, the relaxed fractional coordinates put every atom within 0.18 Å of its measured place.", "Measured: volume 13.28 Å³/atom (293 K, diffraction)."], "notes_on_the_results": {"notes": ["DFT reaches this structure both by itself and after a learned potential has taken the relaxation's first steps. No distortion of lower symmetry was looked for, except any that an order of spins or orbitals brings, so the crystal may be unstable against one.", "The lowest orders that were compared lie within 1 meV per magnetic atom of each other, so in this method the crystal would order only below about 10 K, if at all, unless other pairs of spins couple more strongly.", "Through its 9 O, Gd1 shares faces with 1 Gd and 1 Se, edges with 4 Gd and 1 Se, and corners with 1 Gd and 4 Se. Through its 9 O, Gd2 shares a face with 1 Gd, edges with 2 Gd and 1 Se, and corners with 1 Gd, 2 V and 5 Se. Through its 5 O, V shares corners with 1 Gd, 2 V (V–O–V 134 to 160°) and 2 Se. Through their 3 O, Se1 and Se4 each share corners with 1 Gd and 2 V. Through its 3 O, Se2 shares a face with 1 Gd, an edge with 1 Gd, and corners with 3 Gd. Through its 3 O, Se3 shares an edge with 1 Gd, and corners with 4 Gd.", "The strongest bonds, judged by their lengths, form a three-dimensional network only if contacts that aren't among the listed neighbours are counted too, of which the shortest is V–O at 2.55 Å.", "The formation energy is relative to ferromagnetic hcp Gd, bcc V, trigonal Se and O₂ molecules.", "The relaxed crystal is itself among the listed phases, one from the Materials Project, and the Materials Project or the COD lists a sample in its space group.", "The magnetic order is undecided, since the lowest states are too close to rank with confidence.", "The band gap is direct, at the zone-boundary point k = (0.5, 0, −0.5). Both edges of the gap belong to the majority spin. The conduction bands are as low at the zone-boundary point k = (0, 0, 0.5), to within 0.01 eV. Here k is in the reciprocal axes of the conventional cell."]}, "run_times": {"relaxation_and_ground_state": ["The learned potential PET-OMat, first guess at the structure, which DFT may not use (48 atoms): 18 s on 4 vCPUs (AMD EPYC).", "r²SCAN single point, 31 runs (spin-polarised): from 13 s (48 atoms, 24 k-points, light settings) to 3.0 min (48 atoms, 64 k-points) on 16 vCPUs, summing to 28 min.", "r²SCAN relaxation, 2 runs (48 atoms, spin-polarised): 49 s (12 k-points, 7 steps) and 2.5 min (18 k-points, 9 steps) on 16 vCPUs (Intel Xeon).", "r²SCAN single point with band energies, 3 runs (48 atoms, 64 k-points, spin-polarised): from 67 s (bands at 10 k-points) to 77 s (bands at 66 k-points) on 16 vCPUs, summing to 3.6 min.", "Together these used 9.3 vCPU-hours."]}}